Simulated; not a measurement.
{"formula": "Y3Co2Al7", "space_group": "R-3m", "property": "orbital make-up of the electronic states", "method": {"name": "r²SCAN, with Löwdin's projections of the states", "program": "our DFT code", "known_error": "In our tests on 61 crystals, our DFT code and VASP agreed within 0.05 eV on a centre and 1 point on a share nine times in ten, but another choice of orbitals often changes a share by 10 to 60% of itself, and typically moves a centre by 0.1 eV, or by 0.3 for an early metal's d and 0.7 for a metal's p."}, "notes": ["Our DFT code projects the states on free atoms' orbitals, made orthogonal by Löwdin's method, and our own script averages over energy, so counts and shares are approximate.", "A shell's centre is the mean energy of the middle 80% of its filled states, over all its element's atoms, and its marks are the means around their 10% and 90% points. Its count includes its share of the bonds, so a formally empty shell has one too.", "Energies are from the Fermi level, and states are counted down to −12 eV, or −17 for Y 4d and Al 3p. A shell may have gaps between its marks, so its centre is a mean and needn't be a level. Weight in a distant band can pull a mark far out, and the centre too.", "Densities of states are of both spins, and are converged to about 5%, except beside narrow peaks and in dips. Those at the Fermi level are averaged over about 0.1 eV, so beside a steep edge they take in its tail.", "The rest of the states lies in shells that aren't named, such as most elements' outer s, or in no orbital, as between the atoms. Most metals' empty p shells aren't projected on, so their neighbours' counts and shares take in part of that weight.", "The d shell of Y is wide enough to take in part of the neighbours' states, so its weight in the filled states and at the Fermi level can be too high.", "The remaining notes are on the crystal's structure and ground state.", "r²SCAN puts the magnetic metals Cr, Fe and Co too low in energy beside many of their compounds, so one that has been made can seem unstable, most of all where that element is among its competing phases.", "r²SCAN can give a metal moments that are too large, or that the real one lacks, and can choose the wrong order."], "caution": "The crystal's structure or ground state is in some doubt; see the notes after the results.", "structure": {"cell": {"a": 5.437, "c": 25.415}, "sites": [["Y", "3a", 0, 0, 0], ["Y", "6c", 0, 0, 0.1444], ["Co", "6c", 0, 0, 0.3347], ["Al", "3b", 0, 0, 0.5], ["Al", "18h", 0.1646, 0.8354, 0.2581]], "relaxed_in": "r²SCAN", "starting_structure": "a calculated one from the Open Quantum Materials Database"}, "values": {"filled_shells": {"Y 4d": {"electrons_per_atom": 2.2, "centre_eV": -1.96, "lower_mark_eV": -5.5, "upper_mark_eV": -0.3}, "Co 3d": {"electrons_per_atom": 7.9, "centre_eV": -2.06, "lower_mark_eV": -3.5, "upper_mark_eV": -0.7}, "Al 3p": {"electrons_per_atom": 2.3, "centre_eV": -3.19, "lower_mark_eV": -7.1, "upper_mark_eV": -0.7}}, "states_at_the_fermi_level_per_eV_per_atom": 0.58, "mean_states_per_eV_per_atom_in_ranges_from_the_fermi_level": {"−1.5 to 0 eV": 0.73, "−0.3 to 0 eV": 0.59, "0 to 0.3 eV": 0.58, "0 to 1.5 eV": 0.42}, "shares_at_the_fermi_level_percent": {"Y 4d": 37, "Co 3d": 28, "Al 3p": 27, "the rest": 8}, "states_at_the_fermi_level_per_eV_per_atom_of_its_element": {"Y 4d": 0.86, "Co 3d": 0.96, "Al 3p": 0.26}}, "ground_state": {"method": "r²SCAN", "program": "our DFT code", "energy_above_hull_meV_per_atom": 54, "magnetic_order": "ferromagnetic", "kind_of_order_is_decided_in_this_method": false}, "notes_on_the_results": {"notes": ["Within 1.5 eV of the Fermi level the density of states, per eV and atom and averaged over about 0.1 eV, is highest (1.01) at −1.25 eV. Within 1.5 eV of the Fermi level it is lowest (0.23) at +1.10 eV.", "The remaining notes are on the crystal's structure and ground state.", "The magnetic order is undecided, since an order that lay near or below parallel spins in rougher runs has no final run on this structure.", "A distortion to a lower symmetry shifts atoms by up to 0.10 Å, which is averaged out in the structure that is given."]}, "run_times": {"this_property": ["Our DFT code, r²SCAN single point with density of states (48 atoms, 80 k-points, 384-point k-mesh for the density of states, spin-polarised): 13 min on 16 vCPUs (AMD EPYC)."]}}